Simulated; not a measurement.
{"formula": "LaRhO3", "space_group": "Pnma", "property": "relaxed structure and formation energy", "method": {"name": "r²SCAN", "program": "dft", "known_error": "On oxides and halides in our tests, it missed measured formation enthalpies by 0.07 eV per atom and volumes by 1% on average. Its competing phases and elements may have used one too. Put on one zero, their energies agreed within 0.13 meV per atom in nine of ten, but about one magnetic run in fifty ended in another state."}, "notes": ["A learned potential took the relaxation's first steps, and DFT finished it. No distortion of lower symmetry was looked for, except any that an order of spins or orbitals brings, so the crystal may be unstable against one.", "The hull is built from a list of measured and predicted phases of these elements, in the same method. Most of those were relaxed by a learned potential and then loosely by DFT, which in a few left the potential's cell as it was.", "In our tests the cohesive energies of 22 transition metals missed by 0.4 eV per atom on average, and a compound carries its elements' errors in proportion.", "A label such as O1 counts that element's sites, in the structure's order.", "The formation energy is relative to double hcp La, fcc Rh and O₂ molecules."], "caution": "Some of these results are doubtful; see the notes after them.", "structure": {"cell": {"a": 5.751, "b": 7.904, "c": 5.516}, "sites": [["La", "4c", 0.0616, 0.25, 0.4843], ["Rh", "4a", 0, 0, 0], ["O", "4c", 0.4759, 0.25, 0.5966], ["O", "8d", 0.2004, 0.5493, 0.6951]], "relaxed_in": "r²SCAN", "before_relaxation": {"source": "a measured one from the Crystallography Open Database", "space_group": "Pnma", "cell": {"a": 5.7, "b": 7.897, "c": 5.524}, "sites": [["La", "4c", 0.057, 0.25, 0.486], ["Rh", "4a", 0, 0, 0], ["O", "4c", 0.4796, 0.25, 0.5918], ["O", "8d", 0.2022, 0.5475, 0.697]]}}, "values": {"formation_energy_eV_per_atom": -2.389, "energy_above_hull_meV_per_atom": 0, "cohesive_energy_eV_per_atom": 5.97, "band_gap_eV": 0.84, "gap_is_direct": true, "least_direct_gap_eV": 0.84, "density_g_per_cm3": 7.68, "volume_Å3_per_atom": 12.54, "magnetic_order": "none", "dimensions_of_bonding": 3, "is_polar": false, "nearest_neighbours_Å": {"Rh–O": 2.05, "La–O": 2.36}, "neighbours": {"La": "8 O at 2.36 to 2.75 Å [1 more O at 3.24 Å]", "Rh": "6 O (2 at 2.05, 2 at 2.07 and 2 at 2.08 Å) [RhO₆ octahedron]", "O1": "2 Rh at 2.05 Å (149° apart) and 2 La at 2.36 and 2.46 Å", "O2": "2 Rh at 2.07 and 2.08 Å (148° apart) and 3 La (1 at 2.40, 1 at 2.63 and 1 at 2.75 Å)"}, "shortest_distances_of_other_pairs_Å": {"La–Rh": 3.2, "La–La": 3.87, "Rh–Rh": 3.95}, "lowest_mixture_of_other_formulas": [{"formula": "LaRh2O5", "space_group": "Pnma", "share_of_atoms": 0.686, "formation_energy_eV_per_atom": -1.848, "structure_is_by_analogy": true}, {"formula": "La2O3", "space_group": "P-3m1", "share_of_atoms": 0.286, "formation_energy_eV_per_atom": -3.683, "structure_is_from": "the Materials Project"}, {"formula": "Rh", "share_of_atoms": 0.029}], "energy_above_that_mixture_meV_per_atom": -70}, "measured": ["Measured at 294 K: a = 5.700 Å, b = 7.897 Å and c = 5.524 Å (Macquart et al., Crystal Growth & Design, 2006; COD 4511446). The relaxed volume is 0.8% larger. In the measured cell, the relaxed fractional coordinates put every atom within 0.04 Å of its measured place.", "Measured: band gap 1.6 eV.", "Measured: band gap 1.35 eV.", "Measured: band gap 1.6 eV (perovskite, approximate value).", "Measured: density 7.866 g/cm³ (perovskite, from unit-cell volume).", "Measured: volume 12.43 Å³/atom (294 K, diffraction)."], "notes_on_the_results": {"notes": ["Through its 8 O, La shares faces with 2 Rh, edges with 4 La and 4 Rh, and corners with 6 La and 2 Rh. Through its 6 O, Rh shares faces with 2 La, edges with 4 La, and corners with 2 La and 6 Rh (Rh–O–Rh 148 to 149°).", "Learned potentials relaxed some other structures of this formula and put them higher, and DFT didn't calculate them, so one may still be lower. The nearest is in space group R-3c, and is estimated to lie about 20 meV per atom higher.", "The relaxed crystal is itself among the listed phases, one from the Materials Project, and the Materials Project or the COD lists a sample in its space group.", "No moments survive from a start with parallel spins.", "The band gap is direct, at Γ.", "In our tests on compounds of Rh, Ir, Pd, Pt or Au with oxygen or a halogen, so narrow a gap in r²SCAN was typically 45 to 65% narrower than HSE06's, which may itself be too wide."]}, "run_times": {"relaxation_and_ground_state": ["r²SCAN single point, 3 runs (20 atoms): from 15 s (36 k-points, spin-polarised) to 25 s (192 k-points) on 4 vCPUs (AMD EPYC), summing to 62 s.", "r²SCAN relaxation (20 atoms, 72 k-points, 5 steps): 9 s on 16 vCPUs (AMD EPYC).", "r²SCAN single point with band energies (20 atoms, 96 k-points, bands at 116 k-points): 16 s on 16 vCPUs (AMD EPYC).", "r²SCAN single point with band energies (20 atoms, 96 k-points, bands at 5 k-points): 21 s on 4 vCPUs (Intel Xeon).", "Together these used 12 vCPU-minutes."]}}